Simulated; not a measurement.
{"formula": "TlCeFeS3", "space_group": "Cmcm", "property": "band gap", "method": {"name": "HSE06, without phonons or spin–orbit coupling", "program": "dft", "known_error": "In our tests on 44 magnetic insulators of 3d metals, HSE06 missed the measured gap, mostly an edge of absorption, by 0.7 eV on average, and was usually too wide."}, "notes": ["Whether the gap is direct is judged in the zone of the magnetic cell, which is twice as large as the crystal's primitive cell and folds its bands.", "Spin–orbit coupling, which is left out, may narrow this gap.", "In our tests on 202 insulators with thallium, it took 0.15 eV off the gap in the median, and up to 1.0.", "HSE06 can open a false gap in a magnetic chalcogenide, pnictide or intermetallic compound of V, Cr, Fe, Co or Ni that is really a metal, or make a real gap far too wide: in one of our tests three times the measured one.", "HSE06 with spin–orbit coupling isn't set up here for magnets.", "The remaining notes are on the crystal's structure and ground state.", "r²SCAN leaves the 4f electron of trivalent Ce at the Fermi level, which can make an insulator a metal. A partly filled 4f shell has several states in r²SCAN, and a calculation can end in one that is up to 0.1 eV per atom above the lowest.", "r²SCAN+rVV10 can give a metal moments that are too large, or that the real one lacks, and can choose the wrong order."], "caution": "The crystal's structure or ground state is in some doubt; see the notes after the results.", "structure": {"cell": {"a": 4.053, "b": 13.915, "c": 10.677}, "sites": [["Tl", "4c", 0, 0.2522, 0.25], ["Ce", "4a", 0, 0, 0], ["Fe", "4c", 0, 0.5306, 0.25], ["S", "4c", 0, 0.939, 0.25], ["S", "8f", 0, 0.3728, 0.5745]], "relaxed_in": "r²SCAN+rVV10", "starting_structure": "a calculated one from the Alexandria database"}, "values": {"band_gap_eV": 1.16, "gap_type": "direct", "least_direct_gap_eV": 1.16, "band_gap_with_spin_orbit_eV": null}, "ground_state": {"method": "r²SCAN+rVV10", "program": "dft", "energy_above_hull_meV_per_atom": 66, "band_gap_eV": 0.0, "band_gap_with_spin_orbit_eV": 0.0, "magnetic_order": "antiferromagnetic", "kind_of_order_is_decided_in_this_method": false}, "notes_on_the_results": {"notes": ["The structure was relaxed as a metal's, since r²SCAN+rVV10 leaves it no gap.", "The remaining notes are on the crystal's structure and ground state.", "The magnetic order is undecided, since the lowest states are too close to rank with confidence.", "The ground state's bands, in r²SCAN+rVV10, touch or overlap only slightly, and that functional can close a real gap."]}, "run_times": {"this_property": ["HSE06 single point with band energies (24 atoms, 24 k-points, bands at 7 k-points, spin-polarised): 56 min on 32 vCPUs (Intel Xeon)."]}}